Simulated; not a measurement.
{"formula": "Ca2AuGa3", "space_group": "Cm", "property": "relaxed structure and formation energy", "method": {"name": "r²SCAN", "program": "dft", "known_error": "On alloys and other crystals with few anions or none in our tests, it missed measured formation enthalpies by 0.05 eV per atom and volumes by 1.5% on average. Its competing phases and elements may have used one too. Put on one zero, their energies agreed within 0.13 meV per atom in nine of ten, but about one magnetic run in fifty ended in another state."}, "notes": ["A learned potential took the relaxation's first steps, and DFT finished it. No distortion of lower symmetry was looked for, except any that an order of spins or orbitals brings, so the crystal may be unstable against one.", "The values with spin–orbit coupling rest on a further run, with no atom moved. All the others leave it out.", "The hull is built from a list of measured and predicted phases of these elements, in the same method. Most of those were relaxed by a learned potential and then loosely by DFT, which in a few left the potential's cell as it was.", "In our tests the cohesive energies of 22 transition metals missed by 0.4 eV per atom on average, and a compound carries its elements' errors in proportion.", "The states at the Fermi level are averaged over about 0.1 eV.", "A label such as Ca1 counts that element's sites, in the structure's order.", "The formation energy is relative to fcc Ca, fcc Au and α-Ga."], "values": {"formation_energy_eV_per_atom": -0.684, "energy_above_hull_meV_per_atom": 5, "cohesive_energy_eV_per_atom": 3.37, "band_gap_eV": 0.0, "states_at_fermi_level_per_eV_per_atom": 0.4, "unenhanced_sommerfeld_coefficient_mJ_per_K2_per_mol_of_atoms": 0.95, "density_g_per_cm3": 6.37, "volume_Å3_per_atom": 21.13, "magnetic_order": "none", "formation_energy_with_spin_orbit_eV_per_atom": -0.693, "band_gap_with_spin_orbit_eV": 0.0, "states_at_fermi_level_with_spin_orbit_per_eV_per_atom": 0.4, "dimensions_of_bonding": 3, "is_polar": true, "nearest_neighbours_Å": {"Au–Ga": 2.61, "Ga–Ga": 2.61, "Ca–Ga": 3.07}, "neighbours": {"Ca1": "9 Ga at 3.07 to 3.30 Å, 3 Au (2 at 3.21 and 1 at 3.39 Å) and 2 Ca at 3.64 and 3.75 Å", "Ca2": "9 Ga at 3.11 to 3.32 Å, 3 Au at 3.12 Å and 2 Ca at 3.64 and 3.75 Å", "Au": "4 Ga (2 at 2.61, 1 at 2.69 and 1 at 2.93 Å) and 6 Ca (3 at 3.12, 2 at 3.21 and 1 at 3.39 Å)", "Ga1": "3 Ga (2 at 2.61 and 1 at 2.68 Å), 1 Au at 2.93 Å and 6 Ca at 3.11 to 3.30 Å", "Ga2": "3 Ga (2 at 2.61 and 1 at 2.76 Å), 1 Au at 2.69 Å and 6 Ca at 3.07 to 3.32 Å", "Ga3": "2 Au at 2.61 Å, 2 Ga at 2.68 and 2.76 Å and 6 Ca at 3.11 to 3.31 Å"}, "lowest_mixture_of_other_formulas": [{"formula": "CaGa2", "space_group": "P6_3/mmc", "share_of_atoms": 0.5, "formation_energy_eV_per_atom": -0.601, "structure_is_from": "the Materials Project"}, {"formula": "CaAuGa", "space_group": "Imm2", "share_of_atoms": 0.5, "formation_energy_eV_per_atom": -0.776, "structure_is_by_analogy": true}], "energy_above_that_mixture_meV_per_atom": 5}, "structure": {"cell": {"a": 10.614, "b": 4.441, "c": 7.262, "beta": 132.22}, "sites": [["Ca", "2a", 0, 0, 0], ["Ca", "2a", 0.0883, 0, 0.5947], ["Au", "2a", 0.3808, 0, 0.5918], ["Ga", "2a", 0.3835, 0, 0.1914], ["Ga", "2a", 0.7083, 0, 0.0204], ["Ga", "2a", 0.7084, 0, 0.4011]], "relaxed_in": "r²SCAN", "before_relaxation": {"source": "a guess, made by putting other elements into another crystal's structure, and relaxing or resizing it with learned potentials", "space_group": "Cm", "cell": {"a": 10.564, "b": 4.494, "c": 7.328, "beta": 132.82}, "sites": [["Ca", "2a", 0, 0, 0], ["Ca", "2a", 0.0916, 0, 0.598], ["Au", "2a", 0.3807, 0, 0.5858], ["Ga", "2a", 0.3852, 0, 0.196], ["Ga", "2a", 0.7081, 0, 0.0211], ["Ga", "2a", 0.7085, 0, 0.3984]]}}, "notes_on_the_results": {"notes": ["The CaAuGa in the mixture lies 7 meV per atom below a measured form, which is in space group Pnma (COD 1510615).", "Learned potentials relaxed some other structures of this formula and put them higher, and DFT didn't calculate them, so one may still be lower. The nearest is in space group Fmmm, and is estimated to lie about 30 meV per atom higher.", "The relaxed crystal is itself among the listed phases, one built by analogy with a form of Ca₂ZnGa₃.", "No lower state came from starting with parallel or opposed spins."]}, "run_times": {"relaxation_and_ground_state": ["The learned potential PET-MAD, first guess at the structure, which DFT may not use (6 atoms): 13 s on 4 vCPUs (AMD EPYC).", "r²SCAN single point, 6 runs (6 atoms): from 15 s (256 k-points, light settings) to 44 s (768 k-points) on 4 vCPUs (AMD EPYC), summing to 2.8 min.", "r²SCAN single point, 4 runs (12 atoms, 128 k-points, spin-polarised, light settings): 17 to 25 s each on 16 vCPUs (AMD EPYC), summing to 81 s.", "r²SCAN relaxation, 2 runs (6 atoms): 15 s (320 k-points, 5 steps) and 18 s (768 k-points, 3 steps) on 16 vCPUs (AMD EPYC).", "r²SCAN single point with band energies (6 atoms, 360 k-points, bands at 468 k-points): 22 s on 16 vCPUs (AMD EPYC).", "r²SCAN single point with density of states (6 atoms, 196 k-points, 1,568-point k-mesh for the density of states): 11 s on 16 vCPUs (AMD EPYC).", "r²SCAN+SOC single point with density of states (6 atoms, 196 k-points, 1,568-point k-mesh for the density of states): 64 s on 16 vCPUs (AMD EPYC).", "Together these used 68 vCPU-minutes."]}}